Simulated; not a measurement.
{"formula": "CaZnAsBr", "space_group": "R-3m", "property": "band gap", "method": {"name": "HSE06, without phonons or spin–orbit coupling, but for the values that name the coupling", "program": "dft", "known_error": "In our tests on 150 semiconductors to which it gave 1 to 4 eV, HSE06 missed the measured gap by 0.3 eV on average, and was up to about 1 eV too narrow in ionic ones."}, "notes": ["In our tests on 16 gaps under 4 eV, HSE06 with the coupling was 0.2 eV narrower than measured on average, and it can be 1 eV narrower in an ionic crystal.", "Coordinates of k are in the reciprocal axes of the conventional cell."], "structure": {"cell": {"a": 4.148, "c": 39.836}, "sites": [["Ca", "6c", 0, 0, 0.0875], ["Zn", "6c", 0, 0, 0.3106], ["As", "6c", 0, 0, 0.3754], ["Br", "6c", 0, 0, 0.206]], "relaxed_in": "r²SCAN+rVV10", "starting_structure": "a calculated one from the Alexandria database"}, "values": {"band_gap_eV": 1.71, "gap_type": "direct", "valence_top_at": "Γ", "conduction_bottom_at": "Γ", "least_direct_gap_eV": 1.71, "band_gap_with_spin_orbit_eV": 1.63}, "ground_state": {"method": "r²SCAN+rVV10", "program": "dft", "energy_above_hull_meV_per_atom": 6, "band_gap_eV": 1.25, "magnetic_order": "none"}, "notes_on_the_results": {"notes": ["The conduction bands are as low at the zone-boundary point k = (0, 0, 1.5), to within 0.01 eV.", "The gap with spin–orbit coupling is HSE06's, less the 0.08 eV that the coupling takes from the gap in r²SCAN on this structure."]}, "run_times": {"this_property": ["HSE06 single point with band energies (8 atoms, 100 k-points, bands at 2 k-points): 24 s on 16 vCPUs (Intel Xeon).", "r²SCAN single point, 2 runs (8 atoms): 7 s (64 k-points) and 10 s (196 k-points) on 4 vCPUs (Intel Xeon).", "r²SCAN single point with band energies, 2 runs (8 atoms, 64 k-points): 7 s (bands at 6 k-points) and 15 s (bands at 48 k-points) on 4 vCPUs (Intel Xeon).", "r²SCAN+SOC single point with band energies (8 atoms, 64 k-points, with a search for the band edges over many further k-points): 8 s on 16 vCPUs (Intel Xeon).", "Together these used 11 vCPU-minutes.", "Of these, the runs added for a study of the band edges with spin–orbit coupling (methods run: r²SCAN, r²SCAN+SOC) used 4.7 vCPU-minutes.", "A calculation may also rest on runs that weren't added for it."]}}